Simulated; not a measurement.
{"molecule": "Se(iPr)", "what": "The cross section and rate for the ionisation of isopropylselenium by electrons, with its polarisability, in the gas", "formula": "C3H7Se", "ligands": {"iPr": "isopropyl"}, "about": "Each species is calculated as one molecule in vacuum, in its lowest form found. Molecules are chosen to fill series, and some have never been made.", "series": ["The ions of M(iPr), in the gas", "The ions of SeX, in the gas"], "method": {"structure": "The lowest form found of the neutral, a doublet, from starts that the learned potential OrbMol-v2 proposed. It was relaxed in ωB97X-D3(BJ), in PySCF.", "cross_section": "The binary-encounter-Bethe (BEB) model of Kim and Rudd (Phys. Rev. A 50, 3954), a formula with no fitted constant, on the binding and kinetic energies of Hartree–Fock orbitals from PySCF 2.15.1. Those are in def2-TZVP. The level with the largest share (95%) of the orbital that ωB97X-D3(BJ)'s ion lacks is moved to ωB97M-V's vertical ionisation energy, as is any that lies above that, and the others keep Hartree–Fock's energies, which are often too deep. The rates depend strongly on those levels, so they're rougher than the peak. It's the total over all the ions that a collision gives, but leaves out excitation followed by autoionisation. Orbitals of like energies are listed together. Atoms beyond Ne have that basis uncontracted, and SBKJC core potentials, after Huo and Kim (Chem. Phys. Lett. 319, 576). Ionisation from those cores is left out.", "on_G₀W₀'s_levels": "The same sum, on ωB97X-D3(BJ)'s orbitals in that basis, with their binding energies from PySCF's G₀W₀ (density-fitted, by analytic continuation), and with no level moved. Each estimates a band of the photoelectron spectrum, without spin–orbit coupling, though beyond about 20 eV a real band often breaks up into satellites. Levels that DFT puts deeper than 40 eV only keep DFT's energies, and are marked so. A level's make-up is Löwdin's, in the free atoms' orbitals. Each spin has levels of its own, which only roughly stand for the ion's multiplets.", "dipole_and_polarisability": "ωB97M-V without its VV10 term, in PySCF, with all electrons in x2c-TZVPPall and diffuse functions. The polarisability is the electronic part alone, from the dipole in small static fields."}, "checks_against_measurements": ["On 13 measured peak cross sections of main-group molecules (etchants, CO2 and halides of Si, Ga, Ge and Sn), BEB on Hartree–Fock's levels is off by a mean of 1.54 Å² (20.6%), and it misses the limits that were set beforehand (20% in values, 50% in their differences, and 85% of those with the right sign). Its mean signed error is -9.8%, and its largest is 3.71 Å². Its differences between related molecules are 38% off, and 10 of the 11 that are clearly not zero have the right sign. On those 13, BEB on G₀W₀'s levels is off by 22.7%, and misses the limits too. On 7 more (alcohols, oxides of nitrogen and C2H2), which are too few to judge, the two are off by 12.5% and 20.6%, or 16.1% and 19.5% with a rough value for SiMe4.", "The rates, and the cross sections away from the peak, aren't checked.", "On 240 measured photoelectron bands up to 20 eV, of 50 small closed-shell molecules with no metal (matched in order), G₀W₀ is off by a mean of 0.24 eV (1.6%) and at most 1.0 eV, which passes the limit of 3% that was set beforehand. On 58 measured first bands of closed shells, many with heavy atoms, G₀W₀ is off by a mean of 0.15 eV (1.3%) and at most 0.5 eV, which passes the limit of 3% that was set beforehand. Radicals' aren't checked.", "On 16 measured polarisabilities (of hydrides, halides, three metallocenes and OsO4), ωB97M-V is off by a mean of 0.31 Å³ (3.6%), which passes the limit of 6% that was set beforehand, as do its trends. It had no case like this one, so this counts as unchecked."], "vertical_ionisation_energy_eV": {"ωB97M-V": 8.59, "PBE0-D3(BJ)": 8.52, "r²SCAN-D4": 8.52, "B2GP-PLYP-D3(BJ)": 8.55, "CCSD(T)": 8.61}, "Hartree–Fock_orbitals_[binding_eV,kinetic_eV,electrons]": [[8.7, 16.4, 1, "moved to the ionisation energy"], [9.2, 16.9, 1], [10.8, 19.2, 1], [11.3, 25.4, 1], [11.6, 25.2, 1], [13.6, 31.4, 4], [15.0, 27.1, 2], [15.7, 27.9, 2], [16.2, 23.9, 2], [17.2, 25.4, 2], [20.5, 25.5, 1], [21.2, 30.7, 1], [23.5, 23.0, 1], [25.1, 18.7, 1], [25.7, 35.1, 2], [29.6, 32.4, 2], [305.9, 435.9, 6]], "BEB_cross_section_Å²": {"10 eV": 0.287, "12 eV": 0.926, "15 eV": 2.24, "20 eV": 4.95, "30 eV": 8.76, "50 eV": 11.7, "70 eV": 12.1, "100 eV": 11.6, "200 eV": 8.91, "500 eV": 5.1, "1000 eV": 3.06}, "its_peak": {"eV": 68, "Å²": 12.1}, "BEB_rate_coefficient_for_Maxwellian_electrons_m³_per_s": {"kT = 2 eV": {"value": 4.7e-16, "with_the_methods'_highest_and_lowest_ionisation_energies": [4.7e-16, 4.8e-16]}, "kT = 3 eV": {"value": 3.3e-15, "with_the_methods'_highest_and_lowest_ionisation_energies": [3.2e-15, 3.3e-15]}, "kT = 5 eV": {"value": 1.9e-14, "with_the_methods'_highest_and_lowest_ionisation_energies": [1.9e-14, 1.9e-14]}, "kT = 10 eV": {"value": 9e-14, "with_the_methods'_highest_and_lowest_ionisation_energies": [9e-14, 9.1e-14]}}, "on_G₀W₀'s_levels": {"G₀W₀_levels_[binding_eV,kinetic_eV,electrons,make-up]": [[8.5, 16.9, 1, "95% Se 4p"], [9.0, 17.3, 1, "95% Se 4p"], [10.0, 19.2, 1, "92% Se 4p"], [11.0, 26.3, 1, "42% Se 4p, 38% C 2p"], [11.3, 26.2, 1, "42% Se 4p, 38% C 2p"], [12.8, 31.9, 4, "64% C 2p, 32% H 1s"], [14.2, 27.6, 2, "60% C 2p, 37% H 1s"], [14.7, 28.6, 2, "70% C 2p, 24% H 1s"], [15.3, 24.3, 2, "55% C 2p, 26% H 1s"], [16.0, 25.7, 2, "66% C 2p, 24% H 1s"], [18.9, 30.7, 2, "30% C 2p, 26% H 1s"], [21.1, 20.5, 1, "51% Se 4s, 22% C 2p"], [21.9, 19.5, 1, "59% Se 4s"], [22.8, 36.0, 2, "48% C 2s, 33% H 1s"], [25.6, 32.3, 2, "59% C 2s"], [279.9, 435.5, 6, "99% C 1s", "DFT's"]], "BEB_cross_section_Å²": {"10 eV": 0.334, "12 eV": 1.11, "15 eV": 2.69, "20 eV": 5.77, "30 eV": 10.0, "50 eV": 13.0, "70 eV": 13.4, "100 eV": 12.7, "200 eV": 9.69, "500 eV": 5.51, "1000 eV": 3.3}, "its_peak": {"eV": 66, "Å²": 13.4}, "BEB_rate_coefficient_for_Maxwellian_electrons_m³_per_s": {"kT = 2 eV": 5.7e-16, "kT = 3 eV": 3.9e-15, "kT = 5 eV": 2.2e-14, "kT = 10 eV": 1e-13}, "agreement": "Its first level, at 8.52 eV, is within 1% of ωB97M-V's vertical ionisation energy without its spin–orbit shift. Its peak is 10% above that on Hartree–Fock's levels, and its rate at kT = 3 eV is 19% above theirs."}, "in_ωB97M-V": {"dipole_moment_D": 1.72, "mean_polarisability_Å³": 9.97}, "atoms_in_ωB97X-D3(BJ)_Å": "Se 0.000 0.000 0.000; C -0.807 2.756 -0.063; C -1.126 1.419 -0.720; C -0.904 1.456 -2.231; H -1.464 3.535 -0.464; H 0.229 3.040 -0.259; H -0.950 2.716 1.019; H -2.160 1.136 -0.516; H -1.545 2.225 -2.675; H 0.135 1.703 -2.464; H -1.146 0.499 -2.700", "run_times": ["ωB97X-D3(BJ) relaxations of a neutral species, with its vibrations, and its single points in four functionals and with spin–orbit coupling, and its ions at that structure, its Hartree–Fock orbitals and its dipole in small fields, in PySCF (11 atoms): 830 s on 4 vCPUs (AMD EPYC).", "ωB97X-D3(BJ) single points of a neutral and its cation, with the neutral's Hartree–Fock orbitals and G0W0 levels, in PySCF (11 atoms): 90 s on 4 vCPUs (AMD EPYC)."]}